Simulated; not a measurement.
{"material": "α-FeSi₂ on c-BN(001)", "family": "contacts to nitride semiconductors", "design": {"semiconductor": "c-BN", "face": "(001)", "contact": "alpha-FeSi2"}, "name": "α-FeSi₂ on c-BN(001)", "semiconductor": "c-BN", "semiconductor_face": "(001)", "contact": "alpha-FeSi2", "contact_structure": "tetragonal", "contact_space_group": "P4/mmm", "spin": "none, so any magnetic order is left out", "terminating_element": null, "segregated_element": null, "method": "Periodic cells of alternating semiconductor and contact, each with two interfaces and its own orientation of the contact, which takes the strain. The learned potential PET-MAD chose each cell's endings and arrangement. Our DFT code then relaxed all but the semiconductor's middle in r²SCAN (PAW, 480 eV). A barrier joins r²SCAN's Fermi level to the bulk's HSE06 band edges through the electrostatic potential in that middle, with spin–orbit coupling in the valence edge. It and the interface energy are means of the cell's two interfaces. The interface energy is against the bulk semiconductor and the strained contact, whose strain energy is the learned potential's, at the chemical potentials given, which are in the middle of any range that is left free, and against the pure element for any added atoms. That with no reservoir has each cell at the potentials that favour it least, of those that the two crystals allow. A relaxation has settled once its forces are under 0.12 eV/Å and the next step promises under 0.03 eV, or once they are under 0.35 eV/Å and two steps have gained under 0.03 eV.", "check_against_measurements": {"summary": "This method failed its comparison with measurements on such contacts. Against published electron barriers of 13 contacts on GaN and AlN, it was 1.16 eV off (root mean square), though studies of n-type and p-type layers differ by more than that among themselves. Within one study, the difference between two contacts was 1.00 eV off, which is worse than the 0.42 eV of predicting none. AlGaN₂, BN, most compounds and interface energies are unchecked. That comparison came before the search was made to favour stoichiometric faces, and a rerun of most of its cases was still worse than predicting none. The calculated gaps of GaN and AlN are 3.15 and 5.61 eV, against a measured 3.43 (Liu et al., MRS Proceedings) and 6.02 (Physical Review B 82, 075208, 2010). So these values are this method's, and aren't known to be a real contact's.", "properties": {}}, "notes": ["every interface is clean and at 0 K; the search lets the outer 3 to 4 Å of each crystal mix, which for a reactive metal can take up most or all of the contact, as that may be only 11 Å thick", "the search is short and can miss the lowest arrangement, and the barriers have no image lowering or band bending", "the k-mesh is shifted to leave out the zone's centre, so states at a band's very edge aren't sampled; a negative barrier means that the Fermi level lies in the band, and its size is rough", "VASP supplied the band edges' small steps from the k-mesh to the true extrema, and the spin–orbit shift", "in choosing the cells, any more or less N than a stoichiometric face has was priced at whichever end of the semiconductor's range of chemical potentials favours it least"], "caution": "Some of these results are doubtful; see the notes after them.", "electron_barrier_eV": 3.62, "hole_barrier_eV": 2.16, "hse06_band_gap_eV": 5.78, "interface_energy_J_per_m2": 2.26, "interface_energy_with_no_reservoir_J_per_m2": 3.54, "values_are": "means over the cells", "cells_without_a_result": 0, "barrier_standard_error_eV": 0.19, "barrier_standard_error_is": "from the 0.27 eV by which such a contact's cells usually scatter", "chemical_potentials_against_the_elements_eV": {"B": -1.32, "N": -1.32, "Fe": -0.32, "Si": -0.16}, "cells": [{"contact_face": "(100)", "contact_strains_percent": [0.2, -4.8], "area_angstrom2": 26.1, "formula": "B36Fe13N38Si23", "electron_barrier_eV": 3.54, "hole_barrier_eV": 2.24, "interface_energy_J_per_m2": 3.01, "rough_electron_barriers_at_the_semiconductors_upper_and_lower_faces_from_the_field_in_its_middle_eV": [3.65, 3.44], "k_mesh": [6, 6, 1], "largest_force_eV_per_angstrom": 0.331, "relaxation_settled": true, "thickest_mixed_layer_angstrom": 0.0, "contact_atoms": 36, "contact_atoms_over_3.6_angstrom_from_the_semiconductors": 23, "structure_from_the_learned_potential": {"lattice_angstrom": [[5.11, 0.0, 0.0], [0.0, 5.11, 0.0], [0.024, -0.718, 32.794]], "species": ["Si", "Si", "Si", "Si", "Fe", "Fe", "Si", "Si", "Si", "Fe", "N", "N", "B", "B", "B", "B", "N", "N", "N", "N", "B", "B", "B", "B", "N", "N", "N", "N", "B", "B", "B", "B", "N", "N", "N", "N", "B", "B", "B", "B", "N", "N", "N", "N", "B", "B", "B", "B", "N", "N", "N", "N", "B", "B", "B", "B", "N", "N", "N", "N", "B", "B", "B", "B", "N", "N", "N", "N", "B", "B", "B", "B", "N", "N", "N", "N", "B", "B", "B", "B", "N", "N", "N", "N", "Si", "Si", "Si", "Si", "Fe", "Fe", "Fe", "Fe", "Si", "Si", "Si", "Si", "Fe", "Fe", "Si", "Si", "Si", "Si", "Fe", "Fe", "Si", "Si", "Si", "Si", "Fe", "Fe"], "cartesian_positions_angstrom": [[1.395, 4.551, -12.226], [1.406, 1.998, -12.18], [3.755, 4.556, -12.178], [3.718, 1.995, -12.082], [0.045, 0.738, -10.904], [0.056, 3.253, -10.838], [1.435, 4.54, -9.67], [3.725, 4.423, -9.566], [1.156, 1.856, -9.077], [3.886, 2.089, -8.863], [3.836, 0.188, -8.045], [1.279, 0.107, -8.041], [5.107, 0.032, -7.215], [2.564, 0.049, -7.206], [4.878, 2.512, -7.178], [2.816, 2.528, -7.172], [5.106, 3.812, -6.357], [2.56, 3.819, -6.356], [2.552, 1.302, -6.277], [0.003, 1.291, -6.271], [1.28, 3.811, -5.437], [3.835, 3.833, -5.412], [1.278, 1.295, -5.389], [3.835, 1.276, -5.369], [1.278, 5.097, -4.53], [3.831, 5.1, -4.513], [1.28, 2.562, -4.506], [3.836, 2.562, -4.501], [2.558, 2.564, -3.597], [2.551, -0.009, -3.61], [5.114, 2.563, -3.597], [5.114, -0.007, -3.612], [2.555, 3.832, -2.71], [2.555, 1.278, -2.71], [5.11, 3.832, -2.71], [5.11, 1.278, -2.71], [3.832, 1.278, -1.807], [3.832, 3.832, -1.807], [1.278, 1.278, -1.807], [1.278, 3.832, -1.807], [3.832, 2.555, -0.903], [3.832, 5.11, -0.903], [1.278, 2.555, -0.903], [1.278, 5.11, -0.903], [0.0, 0.0, 0.0], [0.0, 2.555, 0.0], [2.555, 0.0, 0.0], [2.555, 2.555, 0.0], [0.0, 1.278, 0.903], [0.0, 3.832, 0.903], [2.555, 1.278, 0.903], [2.555, 3.832, 0.903], [1.278, 3.832, 1.807], [1.278, 1.278, 1.807], [3.832, 3.832, 1.807], [3.832, 1.278, 1.807], [1.278, 5.11, 2.71], [1.278, 2.555, 2.71], [3.832, 5.11, 2.71], [3.832, 2.555, 2.71], [2.555, 2.555, 3.611], [2.556, 0.002, 3.611], [0.001, 2.556, 3.608], [0.001, 0.002, 3.608], [5.107, 1.278, 4.508], [2.555, 1.279, 4.514], [5.114, 3.834, 4.509], [2.558, 3.833, 4.512], [1.28, 3.833, 5.408], [1.275, 1.28, 5.408], [3.835, 1.278, 5.409], [3.837, 3.835, 5.409], [1.273, 5.111, 6.313], [1.277, 2.557, 6.314], [3.834, 2.555, 6.311], [3.832, 5.112, 6.314], [2.558, 2.555, 7.22], [-0.001, 5.111, 7.219], [2.555, 5.112, 7.217], [5.11, 2.558, 7.218], [5.112, 1.28, 8.113], [5.11, 3.834, 8.115], [2.56, 1.276, 8.107], [2.556, 3.837, 8.105], [1.28, 1.279, 9.437], [1.28, 3.838, 9.438], [3.838, 1.28, 9.438], [3.837, 3.839, 9.438], [2.564, 2.558, 10.932], [2.564, 0.003, 10.933], [0.008, 2.559, 10.966], [0.008, 0.004, 10.968], [3.816, 1.282, 12.397], [3.816, 3.836, 12.396], [1.314, 1.282, 12.396], [1.314, 3.837, 12.396], [0.012, 2.558, 13.844], [0.012, 0.002, 13.842], [1.406, 1.281, 15.155], [1.405, 3.836, 15.156], [3.731, 1.282, 15.16], [3.73, 3.837, 15.159], [0.018, 2.556, 16.518], [0.017, 0.002, 16.51], [1.407, 1.279, 17.879], [1.404, 3.835, 17.878], [3.737, 1.281, 17.898], [3.74, 3.837, 17.886], [0.022, 2.55, 19.222], [0.022, 0.005, 19.204]]}, "structure_relaxed_in_r2scan": {"lattice_angstrom": [[5.11, 0.0, 0.0], [0.0, 5.11, 0.0], [-0.02, -0.745, 32.83]], "species": ["Si", "Si", "Si", "Si", "Fe", "Fe", "Si", "Si", "Si", "Fe", "N", "N", "B", "B", "B", "B", "N", "N", "N", "N", "B", "B", "B", "B", "N", "N", "N", "N", "B", "B", "B", "B", "N", "N", "N", "N", "B", "B", "B", "B", "N", "N", "N", "N", "B", "B", "B", "B", "N", "N", "N", "N", "B", "B", "B", "B", "N", "N", "N", "N", "B", "B", "B", "B", "N", "N", "N", "N", "B", "B", "B", "B", "N", "N", "N", "N", "B", "B", "B", "B", "N", "N", "N", "N", "Si", "Si", "Si", "Si", "Fe", "Fe", "Fe", "Fe", "Si", "Si", "Si", "Si", "Fe", "Fe", "Si", "Si", "Si", "Si", "Fe", "Fe", "Si", "Si", "Si", "Si", "Fe", "Fe"], "cartesian_positions_angstrom": [[1.422, 4.576, -12.237], [1.437, 2.022, -12.226], [3.787, 4.583, -12.18], [3.754, 2.013, -12.14], [0.103, 0.773, -10.94], [0.057, 3.273, -10.876], [1.458, 4.546, -9.693], [3.76, 4.411, -9.549], [1.126, 1.866, -9.026], [3.893, 2.102, -8.846], [3.832, 0.197, -8.049], [1.282, 0.095, -8.066], [5.106, 0.033, -7.23], [2.563, 0.049, -7.224], [4.916, 2.501, -7.193], [2.753, 2.523, -7.219], [5.105, 3.806, -6.365], [2.565, 3.816, -6.369], [2.552, 1.298, -6.29], [0.005, 1.284, -6.275], [1.281, 3.809, -5.456], [3.833, 3.824, -5.431], [1.279, 1.298, -5.405], [3.836, 1.277, -5.392], [1.277, 5.099, -4.53], [3.832, 5.098, -4.515], [1.28, 2.562, -4.51], [3.836, 2.559, -4.504], [2.554, 2.561, -3.61], [2.547, -0.006, -3.615], [5.117, 2.56, -3.609], [5.117, -0.005, -3.612], [2.555, 3.832, -2.71], [2.555, 1.278, -2.71], [5.11, 3.832, -2.71], [5.11, 1.278, -2.71], [3.832, 1.278, -1.807], [3.832, 3.832, -1.807], [1.278, 1.278, -1.807], [1.278, 3.832, -1.807], [3.832, 2.555, -0.903], [3.832, 5.11, -0.903], [1.278, 2.555, -0.903], [1.278, 5.11, -0.903], [0.0, 0.0, 0.0], [0.0, 2.555, 0.0], [2.555, 0.0, 0.0], [2.555, 2.555, 0.0], [0.0, 1.278, 0.903], [0.0, 3.832, 0.903], [2.555, 1.278, 0.903], [2.555, 3.832, 0.903], [1.278, 3.832, 1.807], [1.278, 1.278, 1.807], [3.832, 3.832, 1.807], [3.832, 1.278, 1.807], [1.278, 5.11, 2.71], [1.278, 2.555, 2.71], [3.832, 5.11, 2.71], [3.832, 2.555, 2.71], [2.554, 2.549, 3.616], [2.555, 0.0, 3.613], [0.001, 2.547, 3.615], [-0.0, 0.001, 3.614], [5.109, 1.273, 4.519], [2.558, 1.273, 4.518], [5.109, 3.83, 4.506], [2.555, 3.831, 4.509], [1.276, 3.824, 5.412], [1.278, 1.277, 5.421], [3.834, 1.276, 5.425], [3.834, 3.825, 5.413], [1.277, 5.103, 6.312], [1.278, 2.553, 6.321], [3.835, 2.556, 6.322], [3.835, 5.101, 6.311], [2.556, 2.548, 7.223], [-0.0, 5.103, 7.216], [2.558, 5.102, 7.219], [5.111, 2.547, 7.225], [5.106, 1.266, 8.109], [5.113, 3.829, 8.108], [2.556, 1.27, 8.112], [2.559, 3.825, 8.111], [1.276, 1.269, 9.433], [1.278, 3.824, 9.434], [3.836, 1.269, 9.435], [3.838, 3.824, 9.434], [2.56, 2.546, 10.965], [2.56, -0.008, 10.963], [0.005, 2.547, 10.986], [0.005, -0.008, 10.986], [3.822, 1.27, 12.39], [3.823, 3.824, 12.389], [1.298, 1.27, 12.389], [1.298, 3.824, 12.388], [0.006, 2.547, 13.82], [0.005, -0.007, 13.818], [1.403, 1.27, 15.158], [1.403, 3.825, 15.158], [3.719, 1.271, 15.163], [3.719, 3.825, 15.161], [0.008, 2.548, 16.514], [0.007, -0.007, 16.505], [1.398, 1.273, 17.886], [1.396, 3.826, 17.882], [3.728, 1.271, 17.901], [3.73, 3.826, 17.892], [0.009, 2.546, 19.223], [0.013, -0.004, 19.194]]}}, {"contact_face": "(001)", "contact_strains_percent": [-4.8, -4.8], "area_angstrom2": 26.1, "formula": "B36Fe12N40Si24", "electron_barrier_eV": 3.71, "hole_barrier_eV": 2.08, "interface_energy_J_per_m2": 1.5, "k_mesh": [6, 6, 1], "largest_force_eV_per_angstrom": 0.186, "relaxation_settled": true, "thickest_mixed_layer_angstrom": 0.0, "contact_atoms": 36, "contact_atoms_over_3.6_angstrom_from_the_semiconductors": 20, "structure_from_the_learned_potential": {"lattice_angstrom": [[5.11, 0.0, 0.0], [0.0, 5.11, 0.0], [0.005, -2.57, 32.27]], "species": ["Si", "Si", "Si", "Si", "Fe", "Fe", "Fe", "Fe", "Si", "Si", "Si", "Si", "N", "N", "N", "N", "B", "B", "B", "B", "N", "N", "N", "N", "B", "B", "B", "B", "N", "N", "N", "N", "B", "B", "B", "B", "N", "N", "N", "N", "B", "B", "B", "B", "N", "N", "N", "N", "B", "B", "B", "B", "N", "N", "N", "N", "B", "B", "B", "B", "N", "N", "N", "N", "B", "B", "B", "B", "N", "N", "N", "N", "B", "B", "B", "B", "N", "N", "N", "N", "B", "B", "B", "B", "N", "N", "N", "N", "Si", "Si", "Si", "Si", "Fe", "Fe", "Fe", "Fe", "Si", "Si", "Si", "Si", "Si", "Si", "Si", "Si", "Fe", "Fe", "Fe", "Fe", "Si", "Si", "Si", "Si"], "cartesian_positions_angstrom": [[3.832, 3.831, -12.356], [1.277, 1.276, -12.356], [1.277, 3.831, -12.356], [3.832, 1.276, -12.356], [2.553, 5.109, -10.946], [2.553, 2.555, -10.946], [5.108, 5.109, -10.946], [5.108, 2.555, -10.946], [3.831, 1.277, -9.424], [1.277, 1.278, -9.422], [1.277, 3.833, -9.422], [3.831, 3.832, -9.422], [3.833, 2.553, -8.093], [1.277, 2.558, -8.092], [1.276, 0.003, -8.092], [3.829, 0.005, -8.095], [5.109, 2.554, -7.203], [2.554, 0.002, -7.203], [2.556, 2.554, -7.202], [5.106, -0.001, -7.206], [5.11, 3.832, -6.303], [2.555, 3.834, -6.302], [-0.002, 1.276, -6.3], [2.55, 1.277, -6.297], [3.834, 3.831, -5.4], [1.278, 3.831, -5.401], [3.829, 1.28, -5.399], [1.276, 1.276, -5.397], [3.834, 2.555, -4.502], [1.278, -0.001, -4.506], [1.274, 2.553, -4.506], [3.831, 0.001, -4.507], [2.554, 2.554, -3.603], [2.554, 0.001, -3.601], [5.111, 2.556, -3.598], [5.111, -0.001, -3.602], [2.555, 3.832, -2.71], [2.555, 1.278, -2.71], [5.11, 3.832, -2.71], [5.11, 1.278, -2.71], [3.832, 1.278, -1.807], [3.832, 3.832, -1.807], [1.278, 1.278, -1.807], [1.278, 3.832, -1.807], [3.832, 2.555, -0.903], [3.832, 5.11, -0.903], [1.278, 2.555, -0.903], [1.278, 5.11, -0.903], [0.0, 0.0, 0.0], [0.0, 2.555, 0.0], [2.555, 0.0, 0.0], [2.555, 2.555, 0.0], [0.0, 1.278, 0.903], [0.0, 3.832, 0.903], [2.555, 1.278, 0.903], [2.555, 3.832, 0.903], [1.278, 3.832, 1.807], [1.278, 1.278, 1.807], [3.832, 3.832, 1.807], [3.832, 1.278, 1.807], [1.278, 5.11, 2.71], [1.278, 2.555, 2.71], [3.832, 5.11, 2.71], [3.832, 2.555, 2.71], [2.556, 2.557, 3.61], [2.556, -0.002, 3.61], [0.0, 2.553, 3.61], [0.001, -0.001, 3.609], [2.555, 3.832, 4.518], [0.008, 1.276, 4.516], [2.561, 1.277, 4.513], [0.006, 3.83, 4.515], [3.837, 3.834, 5.409], [3.838, 1.278, 5.409], [1.287, 1.28, 5.41], [1.281, 3.834, 5.414], [3.836, 5.111, 6.314], [3.834, 2.556, 6.31], [1.283, 2.556, 6.313], [1.283, 5.113, 6.313], [2.56, -0.0, 7.218], [5.116, 5.113, 7.218], [2.561, 2.553, 7.216], [5.113, 2.559, 7.215], [2.558, 1.276, 8.11], [2.558, 3.832, 8.109], [5.108, 3.836, 8.11], [0.002, 1.282, 8.108], [3.838, 1.28, 9.439], [1.279, 3.836, 9.438], [1.279, 1.28, 9.439], [3.836, 3.836, 9.44], [2.562, 2.557, 10.96], [2.562, 0.002, 10.961], [0.007, 2.557, 10.962], [0.007, 0.002, 10.962], [1.289, 1.281, 12.37], [3.843, 3.836, 12.37], [3.843, 1.281, 12.37], [1.289, 3.836, 12.37], [1.283, 3.823, 14.709], [1.283, 1.268, 14.709], [3.838, 3.823, 14.709], [3.838, 1.268, 14.709], [0.006, 2.546, 16.143], [0.006, 5.101, 16.143], [2.56, 2.546, 16.143], [2.56, 5.101, 16.143], [1.284, 3.826, 17.576], [1.284, 1.271, 17.576], [3.839, 3.826, 17.576], [3.839, 1.271, 17.576]]}, "structure_relaxed_in_r2scan": {"lattice_angstrom": [[5.11, 0.0, 0.0], [0.0, 5.11, 0.0], [0.002, -2.561, 32.336]], "species": ["Si", "Si", "Si", "Si", "Fe", "Fe", "Fe", "Fe", "Si", "Si", "Si", "Si", "N", "N", "N", "N", "B", "B", "B", "B", "N", "N", "N", "N", "B", "B", "B", "B", "N", "N", "N", "N", "B", "B", "B", "B", "N", "N", "N", "N", "B", "B", "B", "B", "N", "N", "N", "N", "B", "B", "B", "B", "N", "N", "N", "N", "B", "B", "B", "B", "N", "N", "N", "N", "B", "B", "B", "B", "N", "N", "N", "N", "B", "B", "B", "B", "N", "N", "N", "N", "B", "B", "B", "B", "N", "N", "N", "N", "Si", "Si", "Si", "Si", "Fe", "Fe", "Fe", "Fe", "Si", "Si", "Si", "Si", "Si", "Si", "Si", "Si", "Fe", "Fe", "Fe", "Fe", "Si", "Si", "Si", "Si"], "cartesian_positions_angstrom": [[3.832, 3.831, -12.377], [1.277, 1.276, -12.377], [1.277, 3.831, -12.377], [3.832, 1.276, -12.377], [2.554, 5.108, -10.979], [2.555, 2.553, -10.979], [5.11, 5.108, -10.98], [5.11, 2.553, -10.98], [3.832, 1.276, -9.44], [1.277, 1.276, -9.441], [1.277, 3.83, -9.44], [3.832, 3.83, -9.441], [3.832, 2.554, -8.115], [1.277, 2.552, -8.115], [1.279, -0.002, -8.116], [3.831, -0.002, -8.116], [5.109, 2.55, -7.224], [2.556, -0.005, -7.225], [2.555, 2.55, -7.225], [5.11, -0.006, -7.227], [5.113, 3.828, -6.319], [2.555, 3.828, -6.32], [0.0, 1.27, -6.322], [2.556, 1.272, -6.321], [3.834, 3.828, -5.418], [1.279, 3.828, -5.417], [3.834, 1.273, -5.419], [1.278, 1.276, -5.418], [3.836, 2.55, -4.514], [1.28, -0.005, -4.515], [1.276, 2.553, -4.512], [3.832, -0.004, -4.514], [2.556, 2.555, -3.615], [2.556, -0.0, -3.613], [5.111, 2.555, -3.612], [5.111, -0.0, -3.615], [2.555, 3.832, -2.71], [2.555, 1.278, -2.71], [5.11, 3.832, -2.71], [5.11, 1.278, -2.71], [3.832, 1.278, -1.807], [3.832, 3.832, -1.807], [1.278, 1.278, -1.807], [1.278, 3.832, -1.807], [3.832, 2.555, -0.903], [3.832, 5.11, -0.903], [1.278, 2.555, -0.903], [1.278, 5.11, -0.903], [0.0, 0.0, 0.0], [0.0, 2.555, 0.0], [2.555, 0.0, 0.0], [2.555, 2.555, 0.0], [0.0, 1.278, 0.903], [0.0, 3.832, 0.903], [2.555, 1.278, 0.903], [2.555, 3.832, 0.903], [1.278, 3.832, 1.807], [1.278, 1.278, 1.807], [3.832, 3.832, 1.807], [3.832, 1.278, 1.807], [1.278, 5.11, 2.71], [1.278, 2.555, 2.71], [3.832, 5.11, 2.71], [3.832, 2.555, 2.71], [2.555, 2.557, 3.614], [2.555, 0.002, 3.613], [0.0, 2.558, 3.614], [0.0, 0.002, 3.613], [2.554, 3.835, 4.515], [0.004, 1.28, 4.514], [2.553, 1.279, 4.515], [0.002, 3.835, 4.516], [3.833, 3.833, 5.417], [3.834, 1.278, 5.416], [1.278, 1.278, 5.421], [1.279, 3.832, 5.42], [3.831, 5.111, 6.314], [3.834, 2.555, 6.315], [1.275, 2.555, 6.32], [1.278, 5.11, 6.319], [2.556, 0.0, 7.225], [5.108, 5.107, 7.221], [2.556, 2.555, 7.223], [5.108, 2.552, 7.225], [2.552, 1.278, 8.117], [2.555, 3.831, 8.117], [5.11, 3.83, 8.116], [-0.002, 1.274, 8.116], [3.831, 1.278, 9.442], [1.277, 3.833, 9.441], [1.276, 1.278, 9.441], [3.832, 3.833, 9.441], [2.556, 2.555, 10.98], [2.556, -0.0, 10.98], [0.0, 2.555, 10.98], [0.0, -0.0, 10.98], [1.278, 1.277, 12.377], [3.833, 3.832, 12.377], [3.833, 1.277, 12.377], [1.278, 3.832, 12.377], [1.277, 3.821, 14.726], [1.277, 1.266, 14.726], [3.832, 3.821, 14.726], [3.832, 1.266, 14.726], [-0.0, 2.544, 16.168], [-0.0, 5.098, 16.168], [2.555, 2.544, 16.168], [2.555, 5.098, 16.168], [1.277, 3.82, 17.61], [1.277, 1.266, 17.61], [3.832, 3.82, 17.61], [3.832, 1.266, 17.61]]}}], "notes_on_the_results": {"notes": ["in cell 2 the two interfaces together hold much more N than the semiconductor's formula gives, as the search could add and remove atoms; a real contact with less N to draw on could have another barrier", "the search could add or remove atoms at the chemical potentials given, as if from a reservoir, and the interface energy includes what that gained; had the two crystals been their only source, with pure elements left over, the same cells would give 3.54 J/m², or less if those elements reacted in turn"]}, "run_times": ["structure search with the learned potential PET-MAD, 5 runs (110 to 156 atoms): 725 to 1,641 s each on 16 vCPUs (AMD EPYC).", "r²SCAN relaxation in our DFT code, 2 runs (110 to 112 atoms): 148 to 213 s each on 16 vCPUs (AMD EPYC).", "r²SCAN single point in our DFT code (110 atoms): 386 s on 16 vCPUs (Intel Xeon).", "r²SCAN single point in our DFT code (112 atoms): 57 s on 16 vCPUs (AMD EPYC)."]}